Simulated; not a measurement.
{"formula": "CrB", "space_group": "I4_1/amd", "property": "a calculation that gave no result", "of": {"calculation": "a search for hops corrected by DFT", "settings": {"ion": "B", "by": "vacancy", "directions": 1}}, "method": {"name": "a search for hops corrected by DFT, for the crystal as relaxed in r²SCAN", "program": "UPET 0.3.1, and the DFT code"}, "caution": "The crystal's structure or ground state is in some doubt; see the notes after the results.", "structure": {"origin_choice": 2, "cell": {"a": 2.907, "c": 15.594}, "sites": [["Cr", "8e", 0, 0.25, 0.0724], ["B", "8e", 0, 0.25, 0.2174]], "relaxed_in": "r²SCAN", "starting_structure": "a calculated one from the Materials Project"}, "ground_state": {"method": "r²SCAN", "program": "dft", "energy_above_hull_meV_per_atom": 0, "magnetic_order": "antiferromagnetic", "kind_of_order_is_decided_in_this_method": false}, "notes_on_the_results": {"notes": ["No barrier is given for B by vacancies, since a calculation of the supercell couldn't be completed. The search ran in the learned potential PET-OMat, in a supercell of 128 atoms that repeats every 8.2 Å, with the crystal's lattice held. The vacancy and its saddles were then relaxed again in a cell of 256 atoms (11.6 Å), whose energies are given. Energies are counted from the vacancy's lowest form. The lowest hops are one of 1.77 Å in the bc plane, with its saddle at 0.92 eV; one of 2.91 Å along a, at 3.77 eV; one of 3.54 Å, at 4.60 eV; one of 4.16 Å along ⟨201⟩, at 5.44 eV; one of 4.11 Å along ⟨110⟩, at 6.23 eV. Of 7 candidate hops, 5 were followed to a saddle. As the potential relaxes them, without DFT, the hops that it followed to a saddle cross the crystal along a, or along a like direction in a separate row at 0.92 eV. That figure doesn't count as a value. Every barrier, place, length and energy here, but the perfect crystal's, comes from structures that the learned potential relaxed and DFT didn't. In the supercell the potential has 0.92 eV for the saddle that limits its own easiest path, and on the same structures, with no atom moved, a second potential, MACE-MPA-0, has 0.89 eV.", "The remaining notes are on the crystal's structure and ground state.", "The magnetic order is undecided, since the lowest states are too close to rank with confidence. DFT often gives a metal weak moments that the real one lacks, so this one's may not be real."]}, "run_times": {"this_calculation": ["The learned potential PET-OMat, relaxations and nudged elastic bands for a vacancy's hops (127 atoms, at least 5 paths, minima and saddles relaxed again with 255 atoms): 24 min on 16 vCPUs (AMD EPYC).", "The learned potential PET-OMat, finite-difference Hessian to precondition DFT's steps, 2 runs (127 atoms): 94 s to 2.3 min each on 4 vCPUs.", "r²SCAN single point, with its SCF unconverged, 2 runs (127 atoms, 75 k-points, spin-polarised): 3.3 to 5.1 h each on 32 vCPUs.", "r²SCAN single point, out of memory (127 atoms, 75 k-points, spin-polarised): 2 s on 32 vCPUs (AMD EPYC).", "r²SCAN single point (127 atoms, 75 k-points, spin-polarised): 34 min on 16 vCPUs (AMD EPYC).", "Together these used 284 vCPU-hours."]}}